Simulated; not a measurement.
{"formula": "Ti2Ir5ZnB2", "space_group": "P4/mbm", "property": "plasma frequency and Fermi velocity", "method": {"name": "r²SCAN", "program": "The DFT code and BoltzTraP2 26.3.1", "known_error": "In our tests on 28 metals, its plasma frequencies missed the measured ones by 13% in the median and were mostly too high, most of all in the magnets Fe and FeSn, at 1.7 and 2.6 times the measured."}, "notes": ["BoltzTraP2 interpolated the bands from 951 irreducible k-points. The sums over the Fermi surface are at 300 K, without spin–orbit coupling. The plasma frequency is Drude's, unscreened. All electrons are taken to have one mean free path λ, which isn't calculated. Correlations that make electrons heavier are left out.", "These are the figures of the magnetic order that is given, and can change much with that order."], "caution": "Some of these results are doubtful; see the notes after them.", "structure": {"cell": {"a": 9.248, "c": 2.981}, "sites": [["Ti", "4g", 0.1765, 0.6765, 0], ["Ir", "2c", 0, 0.5, 0.5], ["Ir", "8j", 0.071, 0.2154, 0.5], ["Zn", "2a", 0, 0, 0], ["B", "4g", 0.3738, 0.8738, 0]], "relaxed_in": "r²SCAN", "starting_structure": "a calculated one from the Alexandria database"}, "values": {"plasma_frequency_eV": 2.23, "rms_fermi_velocity_1e5_m_per_s": 3.49, "resistivity_times_mean_free_path_1e-16_ohm_m2": 37.4, "lowest_plasma_frequency_eV": 0.68, "highest_plasma_frequency_eV": 3.74, "resistivity_times_mean_free_path_along_best_axis_1e-16_ohm_m2": 14.0, "resistivity_times_mean_free_path_along_worst_axis_1e-16_ohm_m2": 227}, "ground_state": {"method": "r²SCAN", "program": "dft", "energy_above_hull_meV_per_atom": 30, "magnetic_order": "antiferromagnetic", "kind_of_order_is_decided_in_this_method": false}, "notes_on_the_results": {"notes": ["The plasma frequency is 0.68 eV in the ab plane and 3.74 along c, with a root mean square of 2.23. On their own k-mesh, these sums have 0.20 states per eV and atom at the Fermi level.", "The resistivity times λ is 227 × 10⁻¹⁶ Ω m² in the ab plane and 14.0 along c, with a harmonic mean of 37.4.", "Its free electrons move almost only along one direction. Such a metal often opens a gap by a Peierls distortion, which needs a larger cell or less symmetry than the relaxation allows.", "The remaining notes are on the crystal's structure and ground state.", "The magnetic order is undecided, since the lowest states are too close to rank with confidence. DFT often gives a metal weak moments that the real one lacks, so this one's may not be real."]}, "run_times": {"this_property": ["r²SCAN single point with band energies, 9 runs (20 atoms, 352 k-points, spin-polarised): from 79 s to 4.8 min (both of those: bands at 317 k-points) on 16 vCPUs, summing to 24 min.", "BoltzTraP2, band interpolation and Boltzmann transport, 4 runs (20 atoms): from 4 s (22 bands, 65 irreducible k-points) to 11 s (24 bands, 951 irreducible k-points) on 4 vCPUs (AMD EPYC), summing to 27 s.", "Together these used 6.4 vCPU-hours."]}}